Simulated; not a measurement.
{"series": "A molecule breaks one of a surface atom's bonds (the etchant: HF; the proton's relay: H₂O; the surface: Si(100)-(2×1), with one H on each dimer atom; the site: 1; the atom's end groups: F; the atom's bonds to the solid: 3; the atom's replaced neighbours: 3 Ge; the kind of bond: one to the solid)", "what_changes": "the bond", "about": "These values are gathered from the members' own records, and the series may have further members that aren't given here. A pair of members is compared in the methods that have both. The methods disagree on it if two put it in opposite orders, each by more than any stated margin, and it's otherwise too close to tell if one is within that margin. Signs are counted likewise. A percentage is null where the mean size is within the margin. Agreement between methods doesn't show that they're right.", "quantities": [{"quantity": "the adsorption energy, in eV", "methods_and_checks": ["Plane-wave PAW DFT on slabs in the DFT code, with no zero-point terms. A learned potential proposed the structures, r²SCAN+rVV10 converged them, and any other method is a single point on those. Where 17 saddles from the same search were set against experiments, mostly for small molecules on silicon and metals, r²SCAN+rVV10's energy from the gas was off by 0.38 eV on average (70% of their mean size), and too low in 16. Against seven measured activation energies of eliminations from silanes, halodisilanes and germanes in the gas, r²SCAN+rVV10 with zero-point terms was off by 0.18 eV on average (8%), and missed our mark on the changes between like reactions (0.28 eV off, or about 100% of their mean size). On those molecules ωB97M-V (7%) and CCSD(T) (5%) met our marks. The highest step of one atom's removal didn't predict the measured activation energies of eight whole etches of Si and SiO₂, and missed our mark. Three of those, all by halogens or their atoms, had a stage for which no path to a stable product was found, and the other five were off by 0.8 eV on average (about 80%). RPBE has no dispersion term, so can put a state that dispersion binds, as it does a large adsorbed molecule, far too high. The methods' agreement is therefore also counted without it."], "members": [{"member": "to *Ge (a back bond)", "note": "Its own record lists a doubt. Its path starts with one bond already parted, for which no saddle was located.", "r²SCAN+rVV10": -0.9, "HSE06-D3(BJ)": -0.77, "rev-vdW-DF2": -0.78, "RPBE": -0.03, "ωB97M-V": -0.85}, {"member": "to *GeH (a dimer bond)", "note": "Its own record lists a doubt. Its path starts with one bond already parted, for which no saddle was located.", "r²SCAN+rVV10": -0.83, "HSE06-D3(BJ)": -0.72, "rev-vdW-DF2": -0.73, "RPBE": -0.28}]}, {"quantity": "the reaction energy, in eV", "methods_and_checks": ["Plane-wave PAW DFT on slabs in the DFT code, with no zero-point terms. A learned potential proposed the structures, r²SCAN+rVV10 converged them, and any other method is a single point on those. Where 17 saddles from the same search were set against experiments, mostly for small molecules on silicon and metals, r²SCAN+rVV10's energy from the gas was off by 0.38 eV on average (70% of their mean size), and too low in 16. Against seven measured activation energies of eliminations from silanes, halodisilanes and germanes in the gas, r²SCAN+rVV10 with zero-point terms was off by 0.18 eV on average (8%), and missed our mark on the changes between like reactions (0.28 eV off, or about 100% of their mean size). On those molecules ωB97M-V (7%) and CCSD(T) (5%) met our marks. The highest step of one atom's removal didn't predict the measured activation energies of eight whole etches of Si and SiO₂, and missed our mark. Three of those, all by halogens or their atoms, had a stage for which no path to a stable product was found, and the other five were off by 0.8 eV on average (about 80%). RPBE has no dispersion term, so can put a state that dispersion binds, as it does a large adsorbed molecule, far too high. The methods' agreement is therefore also counted without it."], "members": [{"member": "to *Ge (a back bond)", "note": "Its own record lists a doubt.", "HSE06-D3(BJ)": -0.53, "rev-vdW-DF2": -0.63, "RPBE": -0.25, "ωB97M-V": -0.73}, {"member": "to *GeH (a dimer bond)", "note": "Its own record lists a doubt.", "r²SCAN+rVV10": -1.45, "HSE06-D3(BJ)": -1.25, "rev-vdW-DF2": -1.28, "RPBE": -0.83, "ωB97M-V": -1.48}]}]}